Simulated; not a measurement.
{"step": "Mo(CH2CHCH2)* + O* → Mo* + CH2CH(CH2)O*", "face": "Mo(110)", "about": "Part of a network of reactions for the thermal atomic layer deposition of Mo on itself. The slab was cut from the crystal at rev-vdW-DF2's lattice (a = 3.149 Å), and is 6.7 Å thick, with its lowest 50% of atoms held. In rev-vdW-DF2's tests of this slab with Cl, CO and an adatom, a finer k-mesh than the energies' moved an energy of adsorption by up to 0.03 eV (1.5%), a wider cell (where the site was the same) by 0.02 eV (0.8%), and more held layers by 0.02 eV (0.9%), where the percentages are of those energies' mean size. ", "method": "Plane-wave PAW DFT in our DFT code. rev-vdW-DF2 made the structures and vibrations, from starts that learned potentials proposed, and r²SCAN+rVV10, optB88-vdW and RPBE are single points on those structures. optB88-vdW is close kin to rev-vdW-DF2, so their agreement shows little, and RPBE has no dispersion, so it binds large fragments too weakly. A star marks what is adsorbed. Each fragment is alone in its cell on a clean face, where a film that grows is crowded and rough. Energies are electronic, with no zero-point energy unless they say so. The slab is Mo64, with its lowest 32 atoms held, in a cell of 1.12 nm² by 25 Å, with a dipole correction. Its k-mesh is 2×2 shifted for structures and 3×3 for energies, which are extrapolated from a Gaussian smearing of 0.2 eV. Each energy had a search for lower electronic states. rev-vdW-DF2's also tested for a magnet, and the other methods have spin only where it found one. Wavenumbers are with the slab held still, so by the reduced mass the stretch of a bond to one of its atoms is too low, by up to about half where that atom is much the lighter. Reactants and products are each at their lowest found, and apart, from runs that aren't among those timed here. Atoms count as bonded within 1.22 times the sum of their covalent radii plus 0.1 Å, and hollows of different stacking aren't told apart.", "search": "The learned potential PET-MAD began 64 scans, and refined the lowest, which it also tried at 24 other places. Another learned potential climbed from 32 copies of the lowest tops. DFT tried 3 of the lowest paths, and a lower one may exist. Moves between sites and conformers are taken to be faster than the step. One calculator jumped between all these structures, which is the likely cause of any warning on its trajectory's energy.", "known_errors": ["Against 15 barriers of small molecules on Ru, Rh, Ir and NiAl, derived from measurements (three are those of functionals that match molecular beams, one of them RPBE), the mean absolute error was 0.41 eV (46% of the mean size) in rev-vdW-DF2, 0.50 (55%) in r²SCAN+rVV10, 0.35 (39%) in optB88-vdW and 0.16 (18%) in RPBE. On average rev-vdW-DF2 put the 7 from the gas 0.56 eV (77%) too low, the 5 splittings on the surface 0.29 eV (31%) too low and the 3 recombinations 0.28 eV (22%) too high. In rev-vdW-DF2, 29 differences between them of over 0.2 eV (0.87 on average) were 58% off, and 86% had the right sign. So rev-vdW-DF2 missed our pass mark (0.2 eV and 25%, with differences under 50% off and 85% right in sign). RPBE met it. Trends between faces are barely tested. No measured case had a halogen, a precursor or a large ligand, or was on Mo or a silicide.", "In all 26 whole reactions that were checked against tabulated enthalpies (of metal halides, carbonyls and RuO₄), all four methods put the way from the gaseous precursor to the film too far uphill, by a mean 1.6 to 1.9 eV a molecule (47% to 57% of the mean size). Their spread doesn't show this error, and how it's shared among the steps is unknown.", "A random 162 steps were searched again on PET-MAD alone, about three times as hard and from another seed. In rev-vdW-DF2 its top was over 0.1 eV lower (about 14% of a typical barrier) in 24, and that much higher in 11. Only 10 of the lower ones were converged saddles that lead to the products, and those were at most 0.5 eV lower.", "As a test of the program alone, VASP made r²SCAN+rVV10 single points on the same structures for 1099 steps of smaller fragments without spin. Its barriers differed from our DFT code's by a mean 0.004 eV (0.6% of their mean size), and by at most 0.03."], "outcome": "On the lowest proposed path DFT couldn't converge this step's saddle, so the barrier is only an estimate, which may be too high or too low. The top is no stationary point: DFT relaxed it with its reacting coordinates held where PET-MAD's path was highest, and with springs on any other bond within the adsorbate that was about to part. ", "reaction_energy_eV": {"rev-vdW-DF2": 1.8, "r²SCAN+rVV10": 1.86, "optB88-vdW": 1.75, "RPBE": 1.75, "range": "0.11 eV, 6% of their mean size (0.11 eV without RPBE)", "signs": "agree"}, "in_rev-vdW-DF2": {"apart": {"Mo(CH2CHCH2)*": "Mo to 4 Mo; C to 3 Mo; H to 1 Mo; C to 1 Mo; C to 2 Mo", "O*": "O to 3 Mo", "Mo*": "Mo to 4 Mo", "CH2CH(CH2)O*": "C to 2 Mo (×2); C to 1 Mo; O to 3 Mo"}, "at_the_top": {"bonds_to_the_slab_Å": {"Mo1–Mo(s)": [2.43, 2.44, 2.53, 3.16], "C2–Mo(s)": [2.34, 2.44, 2.69], "C5–Mo(s)": [2.31], "C7–Mo(s)": [2.32, 2.48], "O10–Mo(s)": [2.13, 2.16, 2.19]}, "own_bonds_Å": {"C2–C5": 1.51, "C5–C7": 1.5, "C5–O10": 1.72}, "bader_charge_e": -1.68, "bader_charges_e": {"Mo1": -0.13, "C2": -0.41, "C5": 0.16, "C7": -0.41, "O10": -1.01}, "work_function_eV": {"clean": 4.84, "with_it": 3.97}, "d_band_centre_of_the_bonded_atoms_when_clean_eV": -0.21, "largest_move_of_a_slab_atom_Å": 0.13, "wavenumbers_cm-1": "474i 78 103 115 214 231 257 303 344 405 425 444 558 589 618 876 947 960 973 1043 1122 1145 1235 1278 1297 2692 2744 2835 2869 2971"}}, "run_times": ["a search for a fragment's poses with the learned potential PET-MAD (73 atoms): 342 s on 16 vCPUs (AMD EPYC).", "a search for a step's saddles with the learned potential PET-MAD (74 atoms): 3,174 s on 16 vCPUs (AMD EPYC).", "rev-vdW-DF2 search for a saddle and its ends in our DFT code, with the learned potential PET-MAD choosing the steps (74 atoms): 4,533 s on 16 vCPUs (AMD EPYC).", "rev-vdW-DF2 relaxation of a slab in our DFT code (64 atoms): 29 s on 16 vCPUs (AMD EPYC).", "rev-vdW-DF2 single point on a slab in our DFT code, with a search for lower electronic states, 3 runs (64 to 74 atoms): 20 to 571 s each on 16 vCPUs (AMD EPYC).", "r²SCAN+rVV10 single point on a slab in our DFT code, with a search for lower electronic states, 2 runs (64 to 74 atoms): 166 to 243 s each on 16 vCPUs (AMD EPYC).", "optB88-vdW single point on a slab in our DFT code, with a search for lower electronic states, 2 runs (64 to 74 atoms): 41 to 101 s each on 16 vCPUs (AMD EPYC).", "RPBE single point on a slab in our DFT code, with a search for lower electronic states, 2 runs (64 to 74 atoms): 45 to 68 s each on 16 vCPUs (AMD EPYC).", "searches for saddles and their ends with a learned potential, and not DFT (74 atoms): 15 s on one shared H100.", "rev-vdW-DF2 force constants of an adsorbate by finite differences in our DFT code, 2 runs (74 atoms): 660 to 716 s each on 16 vCPUs (AMD EPYC)."]}